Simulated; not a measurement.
{"title": "First ligand exchange, on hydroxylated monoclinic HfO₂(-111), with 2.3 terminal OH and 2.3 bridging OH per nm²: SiH₃(NsBu₂) binds at O–H and loses NsBu₂ as HNsBu₂", "sort": "first ligand exchange", "process": "Steps of this sort occur in a precursor's half-cycle of atomic layer deposition. These molecules and this surface are one of many combinations that were calculated for comparison, and need not be a working process.", "equation": "O–H* + SiH₃(NsBu₂) → O–SiH₃* + HNsBu₂", "notation": "A star marks what is bound to the surface. NsBu₂ is di-sec-butylamido.", "surface": "hydroxylated monoclinic HfO₂(-111), with 2.3 terminal OH and 2.3 bridging OH per nm²", "molecules": ["SiH₃(NsBu₂), (di-sec-butylamino)silane (DSBAS)", "HNsBu₂, di-sec-butylamine"], "series": [{"series": "on several surfaces: SiH₃(NsBu₂) binds at X–H and loses NsBu₂ as HNsBu₂", "what_changes": "the surface", "here": "hydroxylated monoclinic HfO₂(-111), with 2.3 terminal OH and 2.3 bridging OH per nm²"}, {"series": "on hydroxylated monoclinic HfO₂(-111), with 2.3 terminal OH and 2.3 bridging OH per nm²: SiH₃L binds at O–H and loses L as HL", "what_changes": "the ligand L", "here": "NsBu₂"}], "method": {"slab": "The slab was cut from the bulk crystal, with 3 trilayers, of which the lowest is held. Water was split on it, at places that were sought with the learned potential PET-MAD and ranked in r²SCAN+rVV10. Its back has the same ending, which is held too. The cell has r²SCAN+rVV10's own lattice constants. A terminal OH can lean over to bridge two Hf at almost no change of energy, so an adsorbate can move it. On the like face of ZrO₂ every OH is bridging. For this record DFT relaxed all but the 45 held atoms of the slab's 126 (Hf₃₆H₁₂O₇₈), in a periodic cell of 11.87 by 12.09 Å at 114° (1.31 nm²) that is 30 Å high. Any DFT that went into making the slab beforehand, as for its lattice constants, was done in our DFT code, another plane-wave PAW code.", "dft": "Plane-wave PAW DFT in VASP 6.6.1, with a cutoff of 500 eV, the Γ point alone, Gaussian smearing of 0.01 eV and a dipole correction. Each gas is one molecule in a box, at the same cutoff. The PAW datasets are VASP's C_GW_new, H_GW, Hf_sv_GW, N_GW_new, O_GW_new and Si, whose projectors are applied in real space on slabs. Structures were converged on r²SCAN+rVV10's own forces, to 0.03 eV/Å unless a doubt says otherwise, by our optimiser, in which a learned potential only chooses the next point. Each energy is then a single point from a fresh start, with its total moment held at a whole number. Where a closed shell on a slab had orbitals that polarise easily, or a narrow gap, a start with opposed moments was tried too, and a triplet if that won, if the gap was narrow or, in r²SCAN+rVV10, if one atom had filled and empty levels close together. A molecule with a small gap was tried at other total moments. Other methods began from r²SCAN+rVV10's moments, and on a slab kept an open shell's total. The lowest state is given, and that search can miss a lower one. The values in HSE06-D3(BJ), rev-vdW-DF2 and RPBE are such single points on r²SCAN+rVV10's structures, and not those methods' own minima or saddles. RPBE has no dispersion term, so can put a state that dispersion binds, as it does a large adsorbed molecule, far too high. The values on a finer k-mesh are single points on the same structures. Short launches in RPBE start each run, seed its spins, and print the charges of r²SCAN+rVV10's orbitals, which they then hold still. Their energies and forces, of which VASP can warn, aren't used.", "search": "Paths were searched with the potential PET-MAD (PET-MAD-S 1.6, learned from r²SCAN without spin), with D3(BJ) added. From 8 choices of reacting atoms it relaxed 224 poses with the bonds half made, tried to climb from 32 of them to saddles, and drove the bonds from 20 other starts, and found 29 paths, repeats included. The choices were of these sorts: at an OH bonded to one Hf, with that group's own hydrogen; at an OH bonded to two Hf, with that group's own hydrogen; at an OH bonded to two Hf, with the proton of a neighbour, an OH bonded to one Hf; at an OH bonded to one Hf, with the proton of a neighbour, an OH bonded to two Hf; at an O atom bonded to three Hf, with the proton of a neighbour, an OH bonded to two Hf; at an O atom bonded to three Hf, with the proton of a neighbour, an OH bonded to one Hf. A second learned potential made 192 further searches for saddles and relaxed 200 poses of the adsorbed gas. 2 of the lowest paths were then tried in DFT. A path, or another reaction altogether, may exist."}, "known_errors": ["This sort of step missed our check against measurements. Against 4 measured apparent activation energies, of silanes with silica's OH and of water with Al–CH₃, with zero-point terms added, r²SCAN+rVV10 was off by 0.27 eV on average (31% of their mean size), and too low in 2. On the same structures the error was 0.26 eV (30%) in HSE06-D3(BJ), 0.28 eV (33%) in rev-vdW-DF2, 0.48 eV (56%) in RPBE. Of 5 differences over 0.3 eV between those cases, r²SCAN+rVV10 had the right sign in 3, and was off by 0.45 eV (55%) on average. One reference was measured in supercritical CO₂, and one is our slope through two measured rates. No barrier of a metal precursor, or on a nitride, was checked. As a rough test of energies, one molecule's ligand exchanges in r²SCAN+rVV10 released this share of a whole cycle's measured heat, which includes the film's condensation: 72% for Al₂O₃. These checks, and any counts of repeated searches, are from calculations in our DFT code, another code. On our DFT code's structures for 81 cases, VASP's barriers and energies differed from that code's by a mean 0.016 eV in r²SCAN+rVV10 (1.4% of their mean size), by 0.009 eV or less in HSE06-D3(BJ) and RPBE (under 1%), and by 0.031 eV in rev-vdW-DF2 (3%). In the 38 quickest of 64 cases that were repeated whole, r²SCAN+rVV10's values differed by a median 0.013 eV (1%). But three of those searches ended with another path or site, and had values up to fourfold, or 1.5 eV, apart.", "In 97 random steps of this kind, searched with one potential, a second search with twice the tries found a path more than 0.1 eV lower, or one with no barrier, in 16, where barriers averaged 0.9 eV. Three slower ones hadn't ended, and neither search can find a mechanism that wasn't among its routes.", "In our DFT code, a finer k-mesh moved barriers and reaction energies by under 0.01 eV on average (under 1%), and by 0.17 eV at most.", "Energies are electronic ones, extrapolated to no smearing, with no zero-point, thermal or entropy terms and no spin–orbit coupling. They hold for this slab and coverage, and the slab's size wasn't varied for this case."], "doubts": ["Some of these results are doubtful; see the notes after them."], "reacting_bonds": {"where_the_product's_search_began": "at an OH bonded to one Hf, with that group's own hydrogen", "bonds_to_form": ["H124–N135", "Si127–O121"], "bonds_to_break": ["O121–H124"], "bonds_free_to_break_or_stay": ["Si127–N135"]}, "outcome": "No path for this step was found, so the barrier is unknown. One search ended thus: “The search hadn't ended after 478 DFT calculations.” The surface after the step is the product that the potential put first, relaxed by DFT. The lowest product found is another.", "values": [{"quantity": "barrier", "definition": "No path was found.", "eV": null}, {"quantity": "adsorption energy", "definition": "The energy of the adsorbed complex less that of the reactants apart. It's negative where the gas binds, before it reacts. Only places near the reacting sites were searched.", "eV": {"r²SCAN+rVV10": -1.12, "HSE06-D3(BJ)": -1.28, "rev-vdW-DF2": -0.95, "RPBE": 0.34, "r²SCAN+rVV10 on a finer k-mesh": -1.13}, "agreement": "The slab's 3 methods with dispersion agree on the sign, and span 0.33 eV, or 29% of r²SCAN+rVV10's value. RPBE, without dispersion, has the opposite sign to r²SCAN+rVV10."}, {"quantity": "reaction energy", "definition": "The energy of the products apart less that of the reactants apart. It's negative where the step releases energy.", "eV": {"r²SCAN+rVV10": -0.97, "HSE06-D3(BJ)": -1.02, "rev-vdW-DF2": -0.86, "RPBE": -0.77, "r²SCAN+rVV10 on a finer k-mesh": -0.97}, "agreement": "The slab's 3 methods with dispersion agree on the sign, and span 0.16 eV, or 16% of r²SCAN+rVV10's value. RPBE, without dispersion, has the same sign as r²SCAN+rVV10."}, {"quantity": "reaction energy to the lowest product found", "definition": "The same equation's energy, to the lowest product of a separate search over sites and conformers, which a learned potential proposed and DFT relaxed. No path to that product was calculated. This case's series take this value. Its route or site, before it relaxed: at an O atom bonded to three Hf, with the proton of a neighbour, an OH bonded to one Hf. In it O109 is bonded to Si127, Hf100, Hf107 and Hf97; O121 is bonded to Si127 and Hf97; Si127 is bonded to H128, H129, O121, O109, H130 and Hf97. It's the lower of the two in r²SCAN+rVV10, but in rev-vdW-DF2 and RPBE the product of the plain reaction energy lies lower.", "eV": {"r²SCAN+rVV10": -1.06, "HSE06-D3(BJ)": -1.21, "rev-vdW-DF2": -0.79, "RPBE": -0.44, "r²SCAN+rVV10 on a finer k-mesh": -1.05}, "agreement": "The slab's 3 methods with dispersion agree on the sign, and span 0.42 eV, or 40% of r²SCAN+rVV10's value. RPBE, without dispersion, has the same sign as r²SCAN+rVV10."}], "notes": ["HSE06-D3(BJ)'s exact exchange is on VASP's coarser grid (PRECFOCK = Fast). "], "states": {"about": "All of these are r²SCAN+rVV10's, unless a key names another method. An atom's number is its place in the cell, and a bonded neighbour is any atom within about 1.3 times the sum of the covalent radii, which at a saddle can be a mere contact. Energies count from the surface before the step, with any arriving gas far away. Stiff vibrations are the harmonic ones above 1300 cm⁻¹, of the atoms around the reacting bonds alone. A slab's gap and edges are those of the whole thin slab at its k-points, surface states and underside included, so they aren't the material's own. Where a molecule has no bound empty level, its LUMO is a state of its box. The dipole is the whole cell's, and is positive where its positive end is on top. Bader's charges are from VASP's smooth valence density, in basins that critic2 found, and in tests lay up to 0.23 e from those of our DFT code (about 6% of Si's, and 10% of H's). ", "in_order": [{"state": "the surface before the step", "is": "a minimum", "lengths_Å": {"O121–H124": 0.96}, "stiff_vibrations_per_cm": [3812], "bonded_neighbours_Å": {"O121": "H124 0.96, Hf97 2.04", "H124": "O121 0.96"}, "bader_charges_e": {"O121": -1.29, "H124": 0.62}, "gap_eV": {"r²SCAN+rVV10": 4.84, "HSE06-D3(BJ)": 5.93}, "band_edges_from_the_vacuum_eV": {"r²SCAN+rVV10": {"highest_filled": -7.02, "lowest_empty": -2.18}, "HSE06-D3(BJ)": {"highest_filled": -7.75, "lowest_empty": -1.82}}, "dipole_e_Å": 0.01}, {"state": "the arriving gas", "is": "a molecule of SiC₈H₂₁N", "lengths_Å": {"Si127–N135": 1.72}, "stiff_vibrations_per_cm": [1362, 1401, 2146, 2207, 2223, 2964, 3007], "bonded_neighbours_Å": {"Si127": "H130 1.48, H129 1.48, H128 1.49, N135 1.72", "N135": "C136 1.47, C133 1.48, Si127 1.72"}, "bader_charges_e": {"Si127": 2.73, "N135": -1.54}, "homo_lumo_gap_eV": {"r²SCAN+rVV10": 5.02, "HSE06-D3(BJ)": 5.41}}, {"state": "the adsorbed complex", "is": "a minimum off the path, the lowest that was found with the gas whole, which may lie at another site", "energy_eV": -1.12, "lengths_Å": {"Si127–N135": 1.71, "H130–Hf102": 2.17, "Si127–Hf102": 3.46}, "stiff_vibrations_per_cm": [1356, 1392, 2150, 2215, 2250, 3003, 3012, 3806], "bonded_neighbours_Å": {"Hf102": "O81 2.01, O104 2.11, O96 2.13, O114 2.13, O110 2.16, O90 2.23, H130 2.17", "Si127": "H129 1.48, H128 1.48, H130 1.51, N135 1.71", "H130": "Si127 1.51, Hf102 2.17", "N135": "C133 1.47, C136 1.48, Si127 1.71"}, "bader_charges_e": {"Hf102": 2.62, "Si127": 2.74, "H130": -0.69, "N135": -1.56, "sum over the atoms from the gas": 0.05}, "gap_eV": {"r²SCAN+rVV10": 3.61, "HSE06-D3(BJ)": 4.61}, "dipole_e_Å": 0.37, "other_bonds_since_the_reactants": "Hf102–H130 formed"}, {"state": "the surface after the step", "is": "a minimum", "lengths_Å": {"Si127–O121": 1.61}, "stiff_vibrations_per_cm": [2031, 2211, 2232], "bonded_neighbours_Å": {"O121": "Si127 1.61, Hf97 2.04", "Si127": "H129 1.48, H128 1.48, H130 1.52, O121 1.61"}, "bader_charges_e": {"O121": -1.49, "Si127": 2.78}, "gap_eV": {"r²SCAN+rVV10": 4.8, "HSE06-D3(BJ)": 5.9}, "band_edges_from_the_vacuum_eV": {"r²SCAN+rVV10": {"highest_filled": -7.0, "lowest_empty": -2.2}, "HSE06-D3(BJ)": {"highest_filled": -7.74, "lowest_empty": -1.84}}, "dipole_e_Å": 0.0, "other_bonds_since_the_reactants": "Hf101–H130 formed"}, {"state": "the leaving gas", "is": "a molecule of C₈H₁₉N", "lengths_Å": {"H124–N135": 1.02}, "stiff_vibrations_per_cm": [1335, 1345, 1483, 2886, 3013, 3472], "bonded_neighbours_Å": {"H124": "N135 1.02", "N135": "H124 1.02, C136 1.46, C133 1.47"}, "bader_charges_e": {"H124": 0.4, "N135": -1.15}, "homo_lumo_gap_eV": {"r²SCAN+rVV10": 5.01, "HSE06-D3(BJ)": 5.46}}]}, "structures": {"about": "Positions in Å of the reacting groups and the atoms that hold them, with the vacuum along +z. The slab is periodic in its plane, so two bonded atoms may be printed a cell apart. The minima and saddles are r²SCAN+rVV10's.", "the surface before the step": "Hf97 8.25 9.28 14.80; Hf101 5.15 10.57 14.81; O121 7.96 8.69 16.72; H124 8.74 8.65 17.27", "the surface after the step": "Hf97 8.27 9.31 14.77; Hf101 5.14 10.57 14.85; O121 8.00 9.19 16.79; Si127 7.01 10.00 17.76; H128 6.56 9.17 18.90; H129 7.56 11.29 18.24; H130 5.70 10.38 17.07"}, "notes_on_the_results": {"doubts": ["One of the potential's lowest adsorbed complexes reacted as DFT relaxed it, by this step or another, so there may be a way with no barrier, or a deeper well before the saddle."]}, "run_times": ["search for the step's paths with the learned potential PET-MAD and D3(BJ) (157 atoms): 13,124 s on 16 vCPUs (AMD EPYC).", "first guesses at the step's saddles with the learned potential PET-MAD and D3(BJ) (157 atoms): 587 s on 16 vCPUs (AMD EPYC).", "searches for saddles and their ends with a learned potential, and not DFT, 3 runs (157 atoms): 29 to 359 s each on one shared H100.", "turning groups about their bonds, with no energies: 5 s on 4 vCPUs (AMD EPYC).", "relaxations with a learned potential, and not DFT, 2 runs (129 to 157 atoms): 16 to 35 s each on one shared H100.", "checks of the proposed structures with the learned potential PET-MAD and D3(BJ), 2 runs (157 atoms): 170 to 1,119 s each on 8 vCPUs (AMD EPYC).", "r²SCAN+rVV10 relaxation in VASP, with the learned potential PET-MAD choosing the steps, 9 runs (126 to 157 atoms): 504 to 2,239 s each on 32 vCPUs (AMD EPYC).", "r²SCAN+rVV10 single point in VASP, after a rough start in RPBE, 13 runs (126 to 157 atoms): 480 to 2,880 s each on 32 vCPUs (AMD EPYC, Intel Xeon).", "r²SCAN+rVV10 relaxation of a molecule in VASP, with the learned potential PET-MAD choosing the steps, 3 runs (28 to 31 atoms): 305 to 374 s each on 8 vCPUs (AMD EPYC, Intel Xeon).", "r²SCAN+rVV10 single point of a molecule in VASP, after a rough start in RPBE, 5 runs (28 to 31 atoms): 123 to 212 s each on 8 vCPUs (AMD EPYC, Intel Xeon).", "r²SCAN+rVV10 search for saddles and their ends in VASP, with the learned potential PET-MAD choosing the steps (157 atoms): 86,520 s on 32 vCPUs (AMD EPYC).", "search for the lowest product with the learned potential PET-MAD and D3(BJ) (157 atoms): 612 s on 16 vCPUs (AMD EPYC).", "relaxations with the learned potential PET-MAD and D3(BJ) (129 atoms): 76 s on 16 vCPUs (AMD EPYC).", "rev-vdW-DF2 single point in VASP, after a rough start in RPBE, 4 runs (126 to 157 atoms): 582 to 1,171 s each on 16 vCPUs (AMD EPYC).", "RPBE single point in VASP, after a rough start in RPBE, 4 runs (126 to 157 atoms): 366 to 995 s each on 16 vCPUs (AMD EPYC).", "HSE06-D3(BJ) single point in VASP, after a rough start in RPBE, 4 runs (126 to 157 atoms): 1,626 to 2,422 s each on 32 vCPUs (AMD EPYC, Intel Xeon).", "rev-vdW-DF2 single point of a molecule in VASP, after a rough start in RPBE, 2 runs (28 to 31 atoms): 128 to 136 s each on 8 vCPUs (AMD EPYC, Intel Xeon).", "RPBE single point of a molecule in VASP, after a rough start in RPBE, 2 runs (28 to 31 atoms): 52 to 87 s each on 8 vCPUs (Intel Xeon).", "HSE06-D3(BJ) single point of a molecule in VASP, after a rough start in RPBE, 2 runs (28 to 31 atoms): 117 to 127 s each on 8 vCPUs (AMD EPYC, Intel Xeon).", "r²SCAN+rVV10 force constants by finite differences in VASP, 3 runs (126 to 157 atoms): 2,444 to 10,269 s each on 32 vCPUs (AMD EPYC, Intel Xeon).", "r²SCAN+rVV10 force constants by finite differences in VASP, 2 runs (28 to 31 atoms): 2,121 to 5,523 s each on 8 vCPUs (AMD EPYC)."]}